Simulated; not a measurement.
{"formula": "Ca2PdGa6", "space_group": "C2/m", "property": "relaxed structure and formation energy", "method": {"name": "r²SCAN", "program": "dft", "known_error": "On alloys and other crystals with few anions or none in our tests, it missed measured formation enthalpies by 0.05 eV per atom and volumes by 1.5% on average. Its competing phases and elements may have used any of our builds. Put on one zero, their energies agreed within 0.13 meV per atom in nine of ten, but about one magnetic run in fifty ended in another state."}, "notes": ["A learned potential took the relaxation's first steps, and DFT finished it. No distortion of lower symmetry was looked for, except any that an order of spins or orbitals brings, so the crystal may be unstable against one.", "The hull is built from a list of measured and predicted phases of these elements, in the same method. Most of those were relaxed by a learned potential and then loosely by DFT, which in a few left the potential's cell as it was.", "In our tests the cohesive energies of 22 transition metals missed by 0.4 eV per atom on average, and a compound carries its elements' errors in proportion.", "The states at the Fermi level are averaged over about 0.1 eV.", "A label such as Ga1 counts that element's sites, in the structure's order.", "The formation energy is relative to fcc Ca, fcc Pd (ferromagnetic in r²SCAN, unlike the real metal; the moments lower that metal by about 10 meV per Pd atom) and α-Ga."], "structure": {"cell": {"a": 10.166, "b": 5.834, "c": 6.055, "beta": 106.65}, "sites": [["Ca", "4i", 0.3535, 0, 0.1505], ["Pd", "2a", 0, 0, 0], ["Ga", "4i", 0.1183, 0, 0.679], ["Ga", "8j", 0.1353, 0.275, 0.3305]], "relaxed_in": "r²SCAN", "before_relaxation": {"source": "a calculated one from the Alexandria database", "space_group": "C2/m", "cell": {"a": 10.399, "b": 5.972, "c": 5.991, "beta": 106.56}, "sites": [["Ca", "4i", 0.3543, 0, 0.1562], ["Pd", "2a", 0, 0, 0], ["Ga", "4i", 0.1208, 0, 0.6781], ["Ga", "8j", 0.134, 0.2758, 0.329]]}}, "values": {"formation_energy_eV_per_atom": -0.513, "energy_above_hull_meV_per_atom": 67, "cohesive_energy_eV_per_atom": 3.32, "band_gap_eV": 0.0, "states_at_fermi_level_per_eV_per_atom": 0.32, "unenhanced_sommerfeld_coefficient_mJ_per_K2_per_mol_of_atoms": 0.74, "density_g_per_cm3": 5.84, "volume_Å3_per_atom": 19.11, "magnetic_order": "none", "dimensions_of_bonding": 3, "is_polar": false, "nearest_neighbours_Å": {"Pd–Ga": 2.56, "Ga–Ga": 2.62, "Ca–Ga": 3.05}, "neighbours": {"Ca": "11 Ga at 3.05 to 3.38 Å, 3 Pd (1 at 3.45 and 2 at 3.51 Å) and 2 Ca at 3.75 Å", "Pd": "6 Ga (2 at 2.56 and 4 at 2.63 Å) and 6 Ca (2 at 3.45 and 4 at 3.51 Å)", "Ga1": "1 Pd at 2.56 Å, 7 Ga at 2.70 to 3.02 Å and 3 Ca (2 at 3.08 and 1 at 3.16 Å)", "Ga2": "6 Ga at 2.62 to 3.21 Å, 1 Pd at 2.63 Å and 4 Ca at 3.05 to 3.38 Å"}, "lowest_mixture_of_other_formulas": [{"formula": "CaPdGa3", "space_group": "Cmcm", "share_of_atoms": 0.556, "formation_energy_eV_per_atom": -0.653, "structure_is_by_analogy": true}, {"formula": "CaGa4", "space_group": "I4/mmm", "share_of_atoms": 0.278, "formation_energy_eV_per_atom": -0.422, "structure_is_from": "the Materials Project"}, {"formula": "CaGa2", "space_group": "P6_3/mmc", "share_of_atoms": 0.167, "formation_energy_eV_per_atom": -0.601, "structure_is_from": "the Materials Project"}], "energy_above_that_mixture_meV_per_atom": 67}, "notes_on_the_results": {"notes": ["Another structure of this formula, one from Alexandria in space group P-3m1, lies 1 meV per atom below the crystal, which counts as a tie, and has nearly the same volume.", "No moments survive from a start with parallel spins."]}, "run_times": {"relaxation_and_ground_state": ["The learned potential PET-MAD, first guess at the structure, which DFT may not use (9 atoms): 15 s on 4 vCPUs (AMD EPYC).", "r²SCAN single point, 3 runs (9 atoms): from 18 s (180 k-points, light settings) to 22 s (180 k-points, spin-polarised, light settings) on 4 vCPUs (Intel Xeon), summing to 62 s.", "r²SCAN single point (9 atoms, 540 k-points): 11 s on 16 vCPUs (Intel Xeon).", "r²SCAN relaxation, 2 runs (9 atoms, 5 steps): 16 s (240 k-points) and 44 s (540 k-points) on 16 vCPUs (Intel Xeon).", "r²SCAN single point with band energies (9 atoms, 288 k-points, bands at 364 k-points): 16 s on 16 vCPUs (Intel Xeon).", "Together these used 28 vCPU-minutes."]}}